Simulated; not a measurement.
{"formula": "NaInO2", "space_group": "R-3m", "property": "an insulator's quasiparticle gap, as photoemission measures it", "method": {"name": "a repeat of G₀W₀, starting from the crystal as relaxed in r²SCAN", "program": "VASP 6.6.1", "settings": {"start": "r²SCAN"}, "as_run": ["G₀W₀ was repeated only on a coarser k-mesh and with the smaller bases, with no estimate of the repeat's own error. The corrections for finer meshes and for the largest basis are our DFT code's in both results, and are unchecked."], "by_quantity": ["band gap, least direct gap: G₀W₀ from r²SCAN"], "the_first_calculation_in_general": "One step of many-body perturbation theory corrects a starting functional's band edges for screened exchange and correlation. Excitons, phonons and spin–orbit coupling, which usually lower absorption edges, are left out. Started from r²SCAN it averaged 0.1 eV above 24 simple solids' measured gaps, and started from HSE06 0.3, scattering by 0.2. From r²SCAN, shallow filled d levels left gaps too narrow, by 1.4 eV in CuCl and 0.5 in ZnO, probably partly because our basis is incomplete. Our DFT code calculates the quasiparticle levels. Our own scripts extrapolate them in plane waves and k-points, interpolate the corrections onto the crystal's denser bands, and for heavy atoms may estimate spin–orbit coupling from its effect in r²SCAN."}, "notes": ["VASP repeated G₀W₀ from r²SCAN on the ground state's structure, with its own PAW files, on 50 k-points. VASP also repeated the runs that extrapolate the basis, up to a cutoff of 260 eV in the screening, on a coarse mesh. The corrections for finer meshes and higher cutoffs are our DFT code's."], "caution": "Some of these results are doubtful; see the notes after them.", "structure": {"cell": {"a": 3.241, "c": 16.317}, "sites": [["Na", "3a", 0, 0, 0], ["In", "3b", 0, 0, 0.5], ["O", "6c", 0, 0, 0.2381]], "relaxed_in": "r²SCAN", "starting_structure": "a calculated one from the Materials Project"}, "values": {"band_gap_by_G₀W₀_from_r²SCAN_in_eV": 4.26, "least_direct_gap_by_G₀W₀_from_r²SCAN_in_eV": 4.34, "excess_of_the_least_direct_gap_over_the_band_gap_by_G₀W₀_from_r²SCAN_in_eV": 0.08}, "notes_on_the_results": {"notes": ["Band gap by G₀W₀: 4.26 eV with VASP's runs in place of those of our DFT code, against 4.23 from our DFT code alone. The least direct gap is 4.34 eV, against 4.31.", "G₀W₀ was repeated only on a coarser k-mesh and with the smaller bases, with no estimate of the repeat's own error. The corrections for finer meshes and for the largest basis are our DFT code's in both results, and are unchecked."]}, "run_times": {"this_calculation": ["VASP, G₀W₀@r²SCAN quasiparticle energies with their ground state, 4 runs (4 atoms): from 41 s (16 k-points, 128 bands, 100 eV screening cutoff) to 1.7 min (50 k-points, 128 bands, 100 eV screening cutoff) on 16 vCPUs (AMD EPYC), summing to 4.7 min."]}}